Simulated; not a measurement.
{"formula": "K3Ce2AcSe6", "space_group": "C2/m", "property": "electric field gradients and quadrupole couplings", "method": {"name": "r²SCAN+rVV10", "program": "dft", "known_error": "In our tests on 74 crystals, none a known magnet or with a U, 83 quadrupole couplings lay typically 10% from the measured ones, but small ones can be far off, and in four salts with nearly degenerate d orbitals Fe's Mössbauer splittings were mostly 1.6 to 3 times too large."}, "notes": ["The gradients are for atoms at rest. Vzz is the tensor's principal value of largest size. A coupling is the size of eQVzz/h, for the isotope's tabulated quadrupole moment Q (Stone, IAEA, INDC(NDS)-0833, 2021). A site's number counts its element's sites in the structure's order.", "Spin–orbit coupling is left out, which can move the gradients at and beside Ce. In our tests it moved some heavy elements' by next to nothing, and Bi's in Bi₂Se₃ by over half.", "We haven't compared a gradient at Ac with measurement, so the known error doesn't cover it.", "The gradients are those of the magnetic state, whose order, uneven filling of the orbitals or slight distortion can give a site a gradient or an asymmetry that the structure's symmetry forbids. Where it makes a site's atoms differ, the largest is given. An NQR line leaves out the hyperfine field of that order, which would split it.", "The remaining notes are on the crystal's structure and ground state.", "r²SCAN leaves the 4f electron of trivalent Ce at the Fermi level, which can make an insulator a metal. A partly filled 4f shell has several states in r²SCAN, and a calculation can end in one that is up to 0.1 eV per atom above the lowest.", "r²SCAN+rVV10 can choose the wrong magnetic order, or give one to a crystal that really has none."], "caution": "The crystal's structure or ground state is in some doubt; see the notes after the results.", "values": {"sites": {"K1": {"Vzz_1e21_V_per_m2": -1.02, "asymmetry": 0.04, "Vzz_axis": "along c", "isotope": "39K", "quadrupole_coupling_size_MHz": 1.49, "highest_NQR_line_MHz": 0.745}, "K2": {"Vzz_1e21_V_per_m2": -0.89, "asymmetry": 0.19, "Vzz_axis": "at 45° to its shortest bond (to Se)", "isotope": "39K", "quadrupole_coupling_size_MHz": 1.3, "highest_NQR_line_MHz": 0.656}, "Ce": {"Vzz_1e21_V_per_m2": null}, "Ac": {"Vzz_1e21_V_per_m2": 12.2, "asymmetry": 0.03}, "Se1": {"Vzz_1e21_V_per_m2": -1.22, "asymmetry": 0.61}, "Se2": {"Vzz_1e21_V_per_m2": -1.17, "asymmetry": 0.47}}}, "structure": {"cell": {"a": 7.673, "b": 13.293, "c": 7.97, "beta": 108.78}, "sites": [["K", "2a", 0, 0, 0], ["K", "4g", 0, 0.3344, 0], ["Ce", "4h", 0, 0.1668, 0.5], ["Ac", "2d", 0, 0.5, 0.5], ["Se", "4i", 0.2294, 0, 0.7168], ["Se", "8j", 0.244, 0.3284, 0.7164]], "relaxed_in": "r²SCAN+rVV10", "starting_structure": "a calculated one from the Alexandria database"}, "ground_state": {"method": "r²SCAN+rVV10", "program": "dft", "energy_above_hull_meV_per_atom": 4, "magnetic_order": "antiferromagnetic", "kind_of_order_is_decided_in_this_method": false}, "notes_on_the_results": {"notes": ["In 10²¹ V/m², Vzz comes out as +2.84 (asymmetry 0.04) at Ce. That isn't given as a value, since the f shell may be partly filled, and this calculation can't be relied on for which of its orbitals are filled.", "The remaining notes are on the crystal's structure and ground state.", "The magnetic order is undecided, since the lowest states are too close to rank with confidence.", "The gap depends on the order: in r²SCAN+rVV10 and on the same k-points, another state, with a net moment of 2.0 μB per formula unit, has a gap that is 0.12 eV narrower.", "Beside the open 4f shell of trivalent Ce, the gap in r²SCAN+rVV10 usually opens at the 4f levels, and one of this size was typically a third of HSE06's in our tests."]}, "run_times": {"this_property": ["r²SCAN+rVV10 single point with electric field gradients (12 atoms, 108 k-points, spin-polarised): 67 s on 16 vCPUs (Intel Xeon)."]}}